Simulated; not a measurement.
{"material": "amorphous La₀.₆Al₀.₄O₁.₀₉N₀.₂₇ on GaN", "family": "amorphous insulators on GaN and silicon carbide", "design": {"channel": "GaN", "host": "La", "guest": "Al", "share": 0.4, "nitrogen": 0.2}, "what": "one periodic stack of amorphous La₀.₆Al₀.₄O₁.₀₉N₀.₂₇ and GaN(0001), with two interfaces", "formula": "Al18Ga120La28H18N134O57", "method": "Quenched from the melt with the learned potential PET-MAD, and partly relaxed in r²SCAN with the channel's inner planes held. The barriers use this stack's line-up, HSE06 edges for the channel, and dielectric-dependent PBE0 edges for the vibrating glass. The channel is two mirrored halves, whose backs are capped with hydrogen and face each other across a gap.", "check_against_measurements": {"summary": "Barriers for holes were compared with 18 photoemission values from three groups, mostly of simple oxides on GaN. A change of insulator within one group's values was 0.63 eV off, against 1.03 eV for predicting no change, but among the metal oxides alone it was hardly better than predicting no change. Barriers for electrons failed the same check (1.6 eV off, no better than no change), and oxynitrides, the interface's own dipole and the other properties are unchecked.", "properties": {"barrier for holes": {"bar": "missed, with an error in a change of 0.63 eV, where 0.5 was allowed and predicting no change gives 1.03", "least_change_taken_as_resolved": "0.65 eV"}}, "failed": {"barrier for electrons": "an error in a change of 1.63 eV, against a bar of 0.50 and 1.60 for predicting no change"}}, "known_limit": "Against 12 measured cases on GaN and SiC, ten of this method's conduction edges were within about 0.8 eV, as often high as low. MgO's was about 3 eV too low, and that of an oxide of Al and Ti 1.5 eV too high. So a change in the barrier for electrons between insulators was no better than predicting none.", "caveats": ["By our own rule, a cell is partly crystallised if its cations' strongest Bragg peak is over half a perfect crystal's. Glassy ones have 0.15 to 0.4 of it, and some lie between.", "The hybrid's gaps of these glasses can miss those of real films by about 2 eV either way. Silica's is 9.9 eV against a measured 8.9 (Afanas'ev and Stesmans, 2000), and MgO's barriers on GaN are 2.3 eV for holes and 0.1 for electrons, against a measured 1.2 and 2.8 (Supardan and colleagues, 2019)."], "against_photoemission": "This very pair wasn't compared. In the check's La₂O₃ on GaN, the barrier for holes is 0.97 eV below one group's measured value. Nitrogen moves the valence edge, and this design may miss by another amount.", "quench_ps": 13.8, "partly_crystallised": false, "strongest_bragg_peak_of_the_cations": 0.229, "barriers_ev": {"electrons": 1.544, "holes": -0.269}, "r2scan_gap_at_one_k_point_ev": 1.594, "largest_force_left_ev_angstrom": 0.045, "structure_from_learned_potential": {"lattice_angstrom": [[9.567, 5.524, 0.0], [-9.567, 5.524, 0.0], [0.0, 0.0, 48.145]], "sites_fractional": [["Ga", 0.9976, 0.4953, 0.579], ["Ga", 0.1667, 0.83, 0.5862], ["Ga", 0.0009, 0.9993, 0.5817], ["Ga", 0.1673, 0.3332, 0.5823], ["Ga", 0.3301, 0.6629, 0.5817], ["Ga", 0.3315, 0.1651, 0.5863], ["Ga", 0.5036, 0.4997, 0.5827], ["Ga", 0.6666, 0.8274, 0.5847], ["Ga", 0.4975, 0.999, 0.575], ["Ga", 0.6617, 0.3338, 0.583], ["Ga", 0.8369, 0.668, 0.5815], ["Ga", 0.8326, 0.1614, 0.5828], ["N", 0.1667, 0.665, 0.5685], ["N", 0.3304, 0.9997, 0.5701], ["N", 0.1679, 0.1664, 0.5697], ["N", 0.3348, 0.4994, 0.5694], ["N", 0.4993, 0.8308, 0.5702], ["N", 0.496, 0.3293, 0.5695], ["N", 0.6669, 0.6652, 0.5686], ["N", 0.831, 0.9957, 0.5694], ["N", 0.6674, 0.1676, 0.57], ["N", 0.8294, 0.4959, 0.5689], ["N", 0.0055, 0.8354, 0.5696], ["N", 0.998, 0.3259, 0.5689], ["Ga", 0.1672, 0.6677, 0.5285], ["Ga", 0.3299, 0.0001, 0.5287], ["Ga", 0.1673, 0.1667, 0.5292], ["Ga", 0.3337, 0.4995, 0.5287], ["Ga", 0.5005, 0.831, 0.5282], ["Ga", 0.4988, 0.3325, 0.5292], ["Ga", 0.6666, 0.6664, 0.5287], ["Ga", 0.833, 0.999, 0.529], ["Ga", 0.669, 0.1691, 0.5281], ["Ga", 0.8322, 0.4998, 0.5284], ["Ga", 0.0011, 0.8337, 0.5291], ["Ga", 0.0003, 0.3318, 0.5284], ["N", 0.0, 0.5, 0.5155], ["N", 0.1667, 0.8333, 0.5155], ["N", 0.0, 0.0, 0.5155], ["N", 0.1667, 0.3333, 0.5155], ["N", 0.3333, 0.6667, 0.5155], ["N", 0.3333, 0.1667, 0.5155], ["N", 0.5, 0.5, 0.5155], ["N", 0.6667, 0.8333, 0.5155], ["N", 0.5, 0.0, 0.5155], ["N", 0.6667, 0.3333, 0.5155], ["N", 0.8333, 0.6667, 0.5155], ["N", 0.8333, 0.1667, 0.5155], ["Ga", 0.0, 0.5, 0.4749], ["Ga", 0.1667, 0.8333, 0.4749], ["Ga", 0.0, 0.0, 0.4749], ["Ga", 0.1667, 0.3333, 0.4749], ["Ga", 0.3333, 0.6667, 0.4749], ["Ga", 0.3333, 0.1667, 0.4749], ["Ga", 0.5, 0.5, 0.4749], ["Ga", 0.6667, 0.8333, 0.4749], ["Ga", 0.5, 0.0, 0.4749], ["Ga", 0.6667, 0.3333, 0.4749], ["Ga", 0.8333, 0.6667, 0.4749], ["Ga", 0.8333, 0.1667, 0.4749], ["N", 0.1667, 0.6667, 0.4616], ["N", 0.3333, 1.0, 0.4616], ["N", 0.1667, 0.1667, 0.4616], ["N", 0.3333, 0.5, 0.4616], ["N", 0.5, 0.8333, 0.4616], ["N", 0.5, 0.3333, 0.4616], ["N", 0.6667, 0.6667, 0.4616], ["N", 0.8333, 1.0, 0.4616], ["N", 0.6667, 0.1667, 0.4616], ["N", 0.8333, 0.5, 0.4616], ["N", 0.0, 0.8333, 0.4616], ["N", 1.0, 0.3333, 0.4616], ["Ga", 0.1667, 0.6667, 0.4209], ["Ga", 0.3333, 1.0, 0.4209], ["Ga", 0.1667, 0.1667, 0.4209], ["Ga", 0.3333, 0.5, 0.4209], ["Ga", 0.5, 0.8333, 0.4209], ["Ga", 0.5, 0.3333, 0.4209], ["Ga", 0.6667, 0.6667, 0.4209], ["Ga", 0.8333, 1.0, 0.4209], ["Ga", 0.6667, 0.1667, 0.4209], ["Ga", 0.8333, 0.5, 0.4209], ["Ga", 0.0, 0.8333, 0.4209], ["Ga", 1.0, 0.3333, 0.4209], ["N", 0.0, 0.5, 0.4076], ["N", 0.1667, 0.8333, 0.4076], ["N", 0.0, 0.0, 0.4076], ["N", 0.1667, 0.3333, 0.4076], ["N", 0.3333, 0.6667, 0.4076], ["N", 0.3333, 0.1667, 0.4076], ["N", 0.5, 0.5, 0.4076], ["N", 0.6667, 0.8333, 0.4076], ["N", 0.5, 0.0, 0.4076], ["N", 0.6667, 0.3333, 0.4076], ["N", 0.8333, 0.6667, 0.4076], ["N", 0.8333, 0.1667, 0.4076], ["Ga", 0.0, 0.5, 0.367], ["Ga", 0.1667, 0.8333, 0.367], ["Ga", 0.0, 0.0, 0.367], ["Ga", 0.1667, 0.3333, 0.367], ["Ga", 0.3333, 0.6667, 0.367], ["Ga", 0.3333, 0.1667, 0.367], ["Ga", 0.5, 0.5, 0.367], ["Ga", 0.6667, 0.8333, 0.367], ["Ga", 0.5, 0.0, 0.367], ["Ga", 0.6667, 0.3333, 0.367], ["Ga", 0.8333, 0.6667, 0.367], ["Ga", 0.8333, 0.1667, 0.367], ["N", 0.1667, 0.6667, 0.3537], ["N", 0.3333, 1.0, 0.3537], ["N", 0.1667, 0.1667, 0.3537], ["N", 0.3333, 0.5, 0.3537], ["N", 0.5, 0.8333, 0.3537], ["N", 0.5, 0.3333, 0.3537], ["N", 0.6667, 0.6667, 0.3537], ["N", 0.8333, 1.0, 0.3537], ["N", 0.6667, 0.1667, 0.3537], ["N", 0.8333, 0.5, 0.3537], ["N", 0.0, 0.8333, 0.3537], ["N", 1.0, 0.3333, 0.3537], ["H", 0.3333, 1.0, 0.3325], ["H", 0.1667, 0.1667, 0.3325], ["H", 0.3333, 0.5, 0.3325], ["H", 0.5, 0.8333, 0.3325], ["H", 0.6667, 0.6667, 0.3325], ["H", 0.6667, 0.1667, 0.3325], ["H", 0.8333, 0.5, 0.3325], ["H", 0.0, 0.8333, 0.3325], ["H", 1.0, 0.3333, 0.3325], ["Ga", 0.0199, 0.5247, 0.0001], ["Ga", 0.1646, 0.8181, 0.0006], ["Ga", 0.0032, 0.007, 0.9971], ["Ga", 0.1644, 0.3397, 0.0014], ["Ga", 0.3386, 0.6666, 0.0125], ["Ga", 0.3324, 0.1548, 0.9967], ["Ga", 0.4949, 0.4935, 0.9993], ["Ga", 0.6686, 0.8355, 0.9983], ["Ga", 0.497, 0.9971, 0.0034], ["Ga", 0.6696, 0.3436, 0.999], ["Ga", 0.839, 0.6767, 0.9984], ["Ga", 0.8353, 0.1833, 0.9953], ["N", 0.1754, 0.6691, 0.019], ["N", 0.3267, 0.9916, 0.0142], ["N", 0.1705, 0.1719, 0.0115], ["N", 0.3352, 0.498, 0.0153], ["N", 0.5069, 0.8343, 0.0153], ["N", 0.4964, 0.3284, 0.0125], ["N", 0.6656, 0.6654, 0.0117], ["N", 0.8344, 0.0086, 0.0104], ["N", 0.6659, 0.1718, 0.0121], ["N", 0.8413, 0.5092, 0.0117], ["N", 0.0041, 0.8401, 0.0124], ["N", 0.9995, 0.3444, 0.013], ["Ga", 0.1647, 0.6668, 0.0578], ["Ga", 0.3315, 0.9993, 0.0542], ["Ga", 0.1674, 0.1661, 0.0528], ["Ga", 0.3336, 0.4961, 0.0559], ["Ga", 0.5043, 0.8365, 0.056], ["Ga", 0.4991, 0.3316, 0.0532], ["Ga", 0.6668, 0.6665, 0.053], ["Ga", 0.8345, 0.0022, 0.0522], ["Ga", 0.6685, 0.1689, 0.0532], ["Ga", 0.8342, 0.5013, 0.0532], ["Ga", 0.0003, 0.8348, 0.0532], ["Ga", 0.999, 0.3344, 0.0535], ["N", 0.0, 0.5, 0.0672], ["N", 0.1667, 0.8333, 0.0672], ["N", 0.0, 0.0, 0.0672], ["N", 0.1667, 0.3333, 0.0672], ["N", 0.3333, 0.6667, 0.0672], ["N", 0.3333, 0.1667, 0.0672], ["N", 0.5, 0.5, 0.0672], ["N", 0.6667, 0.8333, 0.0672], ["N", 0.5, 0.0, 0.0672], ["N", 0.6667, 0.3333, 0.0672], ["N", 0.8333, 0.6667, 0.0672], ["N", 0.8333, 0.1667, 0.0672], ["Ga", 0.0, 0.5, 0.1079], ["Ga", 0.1667, 0.8333, 0.1079], ["Ga", 0.0, 0.0, 0.1079], ["Ga", 0.1667, 0.3333, 0.1079], ["Ga", 0.3333, 0.6667, 0.1079], ["Ga", 0.3333, 0.1667, 0.1079], ["Ga", 0.5, 0.5, 0.1079], ["Ga", 0.6667, 0.8333, 0.1079], ["Ga", 0.5, 0.0, 0.1079], ["Ga", 0.6667, 0.3333, 0.1079], ["Ga", 0.8333, 0.6667, 0.1079], ["Ga", 0.8333, 0.1667, 0.1079], ["N", 0.1667, 0.6667, 0.1212], ["N", 0.3333, 1.0, 0.1212], ["N", 0.1667, 0.1667, 0.1212], ["N", 0.3333, 0.5, 0.1212], ["N", 0.5, 0.8333, 0.1212], ["N", 0.5, 0.3333, 0.1212], ["N", 0.6667, 0.6667, 0.1212], ["N", 0.8333, 1.0, 0.1212], ["N", 0.6667, 0.1667, 0.1212], ["N", 0.8333, 0.5, 0.1212], ["N", 0.0, 0.8333, 0.1212], ["N", 1.0, 0.3333, 0.1212], ["Ga", 0.1667, 0.6667, 0.1618], ["Ga", 0.3333, 1.0, 0.1618], ["Ga", 0.1667, 0.1667, 0.1618], ["Ga", 0.3333, 0.5, 0.1618], ["Ga", 0.5, 0.8333, 0.1618], ["Ga", 0.5, 0.3333, 0.1618], ["Ga", 0.6667, 0.6667, 0.1618], ["Ga", 0.8333, 1.0, 0.1618], ["Ga", 0.6667, 0.1667, 0.1618], ["Ga", 0.8333, 0.5, 0.1618], ["Ga", 0.0, 0.8333, 0.1618], ["Ga", 1.0, 0.3333, 0.1618], ["N", 0.0, 0.5, 0.1751], ["N", 0.1667, 0.8333, 0.1751], ["N", 0.0, 0.0, 0.1751], ["N", 0.1667, 0.3333, 0.1751], ["N", 0.3333, 0.6667, 0.1751], ["N", 0.3333, 0.1667, 0.1751], ["N", 0.5, 0.5, 0.1751], ["N", 0.6667, 0.8333, 0.1751], ["N", 0.5, 0.0, 0.1751], ["N", 0.6667, 0.3333, 0.1751], ["N", 0.8333, 0.6667, 0.1751], ["N", 0.8333, 0.1667, 0.1751], ["Ga", 0.0, 0.5, 0.2158], ["Ga", 0.1667, 0.8333, 0.2158], ["Ga", 0.0, 0.0, 0.2158], ["Ga", 0.1667, 0.3333, 0.2158], ["Ga", 0.3333, 0.6667, 0.2158], ["Ga", 0.3333, 0.1667, 0.2158], ["Ga", 0.5, 0.5, 0.2158], ["Ga", 0.6667, 0.8333, 0.2158], ["Ga", 0.5, 0.0, 0.2158], ["Ga", 0.6667, 0.3333, 0.2158], ["Ga", 0.8333, 0.6667, 0.2158], ["Ga", 0.8333, 0.1667, 0.2158], ["N", 0.1667, 0.6667, 0.2291], ["N", 0.3333, 1.0, 0.2291], ["N", 0.1667, 0.1667, 0.2291], ["N", 0.3333, 0.5, 0.2291], ["N", 0.5, 0.8333, 0.2291], ["N", 0.5, 0.3333, 0.2291], ["N", 0.6667, 0.6667, 0.2291], ["N", 0.8333, 1.0, 0.2291], ["N", 0.6667, 0.1667, 0.2291], ["N", 0.8333, 0.5, 0.2291], ["N", 0.0, 0.8333, 0.2291], ["N", 1.0, 0.3333, 0.2291], ["H", 0.3333, 1.0, 0.2503], ["H", 0.1667, 0.1667, 0.2503], ["H", 0.3333, 0.5, 0.2503], ["H", 0.5, 0.8333, 0.2503], ["H", 0.6667, 0.6667, 0.2503], ["H", 0.6667, 0.1667, 0.2503], ["H", 0.8333, 0.5, 0.2503], ["H", 0.0, 0.8333, 0.2503], ["H", 1.0, 0.3333, 0.2503], ["O", 0.7276, 0.8194, 0.8981], ["O", 0.7245, 0.38, 0.8365], ["O", 0.9506, 0.0487, 0.7218], ["La", 0.1143, 0.2309, 0.7579], ["Al", 0.5627, 0.7446, 0.8796], ["La", 0.1276, 0.8964, 0.9392], ["N", 0.7728, 0.4019, 0.6987], ["O", 0.3515, 0.5033, 0.6708], ["La", 0.9665, 0.4692, 0.8241], ["O", 0.1927, 0.3422, 0.6219], ["O", 0.8771, 0.7785, 0.7437], ["N", 0.8428, 0.2252, 0.9564], ["Al", 0.417, 0.4345, 0.6968], ["Al", 0.9225, 0.0524, 0.8193], ["N", 0.3332, 0.3114, 0.8895], ["O", 0.5213, 0.9798, 0.7954], ["O", 0.6385, 0.3241, 0.6223], ["La", 0.279, 0.3779, 0.8235], ["La", 0.2392, 0.0819, 0.8627], ["N", 0.674, 0.5762, 0.7957], ["O", 0.4545, 0.31, 0.8309], ["La", 0.8246, 0.0164, 0.9299], ["O", 0.4191, 0.058, 0.7381], ["N", 0.7399, 0.6496, 0.6704], ["Al", 0.1508, 0.6336, 0.6311], ["O", 0.0801, 0.9092, 0.6986], ["O", 0.6097, 0.9945, 0.9148], ["Al", 0.0192, 0.329, 0.942], ["Al", 0.6828, 0.6645, 0.635], ["Al", 0.1666, 0.1763, 0.6357], ["O", 0.3112, 0.6325, 0.6221], ["O", 0.8161, 0.1392, 0.6217], ["O", 0.4902, 0.6852, 0.8051], ["La", 0.269, 0.2694, 0.9387], ["N", 0.5889, 0.6218, 0.857], ["O", 0.0675, 0.4829, 0.9217], ["La", 0.3594, 0.0905, 0.7818], ["La", 0.3126, 0.0943, 0.6998], ["Al", 0.4897, 0.3319, 0.636], ["N", 0.6768, 0.8259, 0.6237], ["O", 0.6723, 0.3729, 0.9605], ["O", 0.0141, 0.0155, 0.9584], ["La", 0.4864, 0.5626, 0.7622], ["La", 0.7382, 0.4152, 0.7485], ["Al", 0.4753, 0.9566, 0.8909], ["N", 0.5762, 0.5153, 0.7197], ["O", 0.3354, 0.9901, 0.8294], ["O", 0.3244, 0.8761, 0.9123], ["O", 0.457, 0.4788, 0.9616], ["La", 0.1489, 0.4724, 0.6946], ["N", 0.3266, 0.1767, 0.6256], ["O", 0.1744, 0.511, 0.8468], ["O", 0.8387, 0.9803, 0.6695], ["La", 0.8285, 0.3397, 0.6474], ["La", 0.3858, 0.8373, 0.728], ["O", 0.1612, 0.0416, 0.751], ["O", 0.8468, 0.6929, 0.9595], ["La", 0.6057, 0.1249, 0.8346], ["O", 0.0455, 0.2302, 0.9161], ["O", 0.2714, 0.3635, 0.7196], ["O", 0.5972, 0.2773, 0.786], ["O", 0.6566, 0.1284, 0.6764], ["La", 0.5574, 0.1485, 0.9403], ["La", 0.7111, 0.017, 0.7701], ["O", 0.0047, 0.0318, 0.6212], ["Al", 0.9723, 0.1168, 0.688], ["La", 0.3451, 0.7789, 0.8191], ["La", 0.2113, 0.4488, 0.8896], ["Al", 0.8301, 0.991, 0.6335], ["O", 0.1874, 0.5977, 0.7335], ["O", 0.4768, 0.9564, 0.9664], ["O", 0.4342, 0.6504, 0.9064], ["O", 0.4912, 0.3486, 0.6741], ["La", 0.7027, 0.7886, 0.7044], ["La", 0.0026, 0.7694, 0.6585], ["La", 0.5621, 0.4001, 0.8748], ["O", 0.1342, 0.176, 0.6714], ["O", 0.5746, 0.802, 0.746], ["O", 0.6426, 0.8173, 0.96], ["Al", 0.6136, 0.4014, 0.8112], ["O", 0.934, 0.2573, 0.6904], ["N", 0.1734, 0.8039, 0.624], ["O", 0.5054, 0.1257, 0.8806], ["O", 0.2278, 0.7678, 0.7779], ["O", 0.7734, 0.5619, 0.9025], ["O", 0.3428, 0.9223, 0.6858], ["O", 0.9466, 0.5453, 0.7751], ["O", 0.8119, 0.8526, 0.8244], ["Al", 0.7654, 0.2307, 0.7039], ["O", 0.3282, 0.3276, 0.7794], ["O", 0.8113, 0.1289, 0.822], ["N", 0.5098, 0.5045, 0.6228], ["O", 0.1419, 0.4639, 0.7874], ["O", 0.8342, 0.6741, 0.6191], ["Al", 0.6701, 0.485, 0.6895], ["O", 0.7612, 0.2061, 0.7399], ["La", 0.9243, 0.7577, 0.7899], ["Al", 0.0146, 0.9316, 0.7301], ["Al", 0.3477, 0.4994, 0.6344], ["La", 0.8701, 0.7523, 0.8692], ["O", 0.979, 0.6784, 0.8323], ["Al", 0.6363, 0.6883, 0.8214], ["La", 0.5003, 0.9255, 0.6558], ["O", 0.0055, 0.4839, 0.6166], ["O", 0.0809, 0.5901, 0.6652], ["O", 0.5081, 0.8031, 0.6903], ["O", 0.164, 0.381, 0.9642], ["O", 0.9274, 0.0446, 0.7821], ["O", 0.0631, 0.9156, 0.8937], ["Al", 0.124, 0.5903, 0.7673], ["La", 0.8909, 0.5208, 0.9398], ["N", 0.3267, 0.1133, 0.9577], ["La", 0.3745, 0.7509, 0.9438], ["La", 0.641, 0.6331, 0.9357], ["N", 0.1112, 0.6921, 0.9671], ["O", 0.504, 0.8605, 0.864], ["N", 0.105, 0.1451, 0.8323]]}, "structure_after_r2scan": {"lattice_angstrom": [[9.567, 5.524, 0.0], [-9.567, 5.524, 0.0], [0.0, 0.0, 48.145]], "sites_fractional": [["Ga", 0.9971, 0.4949, 0.5793], ["Ga", 0.1663, 0.8294, 0.5866], ["Ga", 0.0006, 0.9994, 0.5819], ["Ga", 0.1671, 0.3329, 0.5823], ["Ga", 0.3297, 0.6625, 0.5819], ["Ga", 0.3307, 0.1655, 0.5863], ["Ga", 0.5036, 0.4998, 0.5829], ["Ga", 0.6666, 0.8271, 0.5849], ["Ga", 0.4972, 0.9992, 0.5758], ["Ga", 0.6613, 0.3338, 0.5832], ["Ga", 0.8366, 0.6679, 0.5819], ["Ga", 0.8326, 0.161, 0.5831], ["N", 0.1664, 0.6641, 0.5685], ["N", 0.3302, 0.9997, 0.5701], ["N", 0.1671, 0.1664, 0.5695], ["N", 0.3347, 0.4994, 0.5693], ["N", 0.4988, 0.8309, 0.5703], ["N", 0.4962, 0.3297, 0.5694], ["N", 0.6669, 0.6651, 0.5686], ["N", 0.8308, 0.9956, 0.5693], ["N", 0.6674, 0.1676, 0.5701], ["N", 0.8293, 0.496, 0.569], ["N", 0.0048, 0.8353, 0.5696], ["N", 0.9979, 0.3258, 0.5689], ["Ga", 0.1671, 0.6676, 0.5287], ["Ga", 0.3299, 0.0001, 0.529], ["Ga", 0.1672, 0.1667, 0.5292], ["Ga", 0.3338, 0.4996, 0.5289], ["Ga", 0.5004, 0.8312, 0.5285], ["Ga", 0.4988, 0.3327, 0.5293], ["Ga", 0.6666, 0.6664, 0.5289], ["Ga", 0.8331, 0.999, 0.5291], ["Ga", 0.6689, 0.1691, 0.5285], ["Ga", 0.8322, 0.4999, 0.5287], ["Ga", 0.0011, 0.8338, 0.5293], ["Ga", 0.0003, 0.3318, 0.5286], ["N", 0.0, 0.5, 0.5155], ["N", 0.1667, 0.8333, 0.5155], ["N", 0.0, 0.0, 0.5155], ["N", 0.1667, 0.3333, 0.5155], ["N", 0.3333, 0.6667, 0.5155], ["N", 0.3333, 0.1667, 0.5155], ["N", 0.5, 0.5, 0.5155], ["N", 0.6667, 0.8333, 0.5155], ["N", 0.5, 0.0, 0.5155], ["N", 0.6667, 0.3333, 0.5155], ["N", 0.8333, 0.6667, 0.5155], ["N", 0.8333, 0.1667, 0.5155], ["Ga", 0.0, 0.5, 0.4749], ["Ga", 0.1667, 0.8333, 0.4749], ["Ga", 0.0, 0.0, 0.4749], ["Ga", 0.1667, 0.3333, 0.4749], ["Ga", 0.3333, 0.6667, 0.4749], ["Ga", 0.3333, 0.1667, 0.4749], ["Ga", 0.5, 0.5, 0.4749], ["Ga", 0.6667, 0.8333, 0.4749], ["Ga", 0.5, 0.0, 0.4749], ["Ga", 0.6667, 0.3333, 0.4749], ["Ga", 0.8333, 0.6667, 0.4749], ["Ga", 0.8333, 0.1667, 0.4749], ["N", 0.1667, 0.6667, 0.4616], ["N", 0.3333, 1.0, 0.4616], ["N", 0.1667, 0.1667, 0.4616], ["N", 0.3333, 0.5, 0.4616], ["N", 0.5, 0.8333, 0.4616], ["N", 0.5, 0.3333, 0.4616], ["N", 0.6667, 0.6667, 0.4616], ["N", 0.8333, 1.0, 0.4616], ["N", 0.6667, 0.1667, 0.4616], ["N", 0.8333, 0.5, 0.4616], ["N", 0.0, 0.8333, 0.4616], ["N", 1.0, 0.3333, 0.4616], ["Ga", 0.1667, 0.6667, 0.4209], ["Ga", 0.3333, 1.0, 0.4209], ["Ga", 0.1667, 0.1667, 0.4209], ["Ga", 0.3333, 0.5, 0.4209], ["Ga", 0.5, 0.8333, 0.4209], ["Ga", 0.5, 0.3333, 0.4209], ["Ga", 0.6667, 0.6667, 0.4209], ["Ga", 0.8333, 1.0, 0.4209], ["Ga", 0.6667, 0.1667, 0.4209], ["Ga", 0.8333, 0.5, 0.4209], ["Ga", 0.0, 0.8333, 0.4209], ["Ga", 1.0, 0.3333, 0.4209], ["N", 0.0, 0.5, 0.4076], ["N", 0.1667, 0.8333, 0.4076], ["N", 0.0, 0.0, 0.4076], ["N", 0.1667, 0.3333, 0.4076], ["N", 0.3333, 0.6667, 0.4076], ["N", 0.3333, 0.1667, 0.4076], ["N", 0.5, 0.5, 0.4076], ["N", 0.6667, 0.8333, 0.4076], ["N", 0.5, 0.0, 0.4076], ["N", 0.6667, 0.3333, 0.4076], ["N", 0.8333, 0.6667, 0.4076], ["N", 0.8333, 0.1667, 0.4076], ["Ga", 0.0, 0.5, 0.367], ["Ga", 0.1667, 0.8333, 0.367], ["Ga", 0.0, 0.0, 0.367], ["Ga", 0.1667, 0.3333, 0.367], ["Ga", 0.3333, 0.6667, 0.367], ["Ga", 0.3333, 0.1667, 0.367], ["Ga", 0.5, 0.5, 0.367], ["Ga", 0.6667, 0.8333, 0.367], ["Ga", 0.5, 0.0, 0.367], ["Ga", 0.6667, 0.3333, 0.367], ["Ga", 0.8333, 0.6667, 0.367], ["Ga", 0.8333, 0.1667, 0.367], ["N", 0.1667, 0.6667, 0.3537], ["N", 0.3333, 1.0, 0.3537], ["N", 0.1667, 0.1667, 0.3537], ["N", 0.3333, 0.5, 0.3537], ["N", 0.5, 0.8333, 0.3537], ["N", 0.5, 0.3333, 0.3537], ["N", 0.6667, 0.6667, 0.3537], ["N", 0.8333, 1.0, 0.3537], ["N", 0.6667, 0.1667, 0.3537], ["N", 0.8333, 0.5, 0.3537], ["N", 0.0, 0.8333, 0.3537], ["N", 1.0, 0.3333, 0.3537], ["H", 0.3333, 1.0, 0.3325], ["H", 0.1667, 0.1667, 0.3325], ["H", 0.3333, 0.5, 0.3325], ["H", 0.5, 0.8333, 0.3325], ["H", 0.6667, 0.6667, 0.3325], ["H", 0.6667, 0.1667, 0.3325], ["H", 0.8333, 0.5, 0.3325], ["H", 0.0, 0.8333, 0.3325], ["H", 1.0, 0.3333, 0.3325], ["Ga", 0.0192, 0.5254, 0.9996], ["Ga", 0.1637, 0.8183, 0.0004], ["Ga", 0.0019, 0.0067, 0.9972], ["Ga", 0.1624, 0.3394, 0.0013], ["Ga", 0.3371, 0.6666, 0.012], ["Ga", 0.3314, 0.1548, 0.9965], ["Ga", 0.4938, 0.493, 0.9992], ["Ga", 0.6675, 0.835, 0.9984], ["Ga", 0.4965, 0.9981, 0.0032], ["Ga", 0.6685, 0.343, 0.9989], ["Ga", 0.8375, 0.6762, 0.9984], ["Ga", 0.8338, 0.1834, 0.9953], ["N", 0.1748, 0.6694, 0.019], ["N", 0.3261, 0.9919, 0.0142], ["N", 0.1694, 0.1721, 0.0116], ["N", 0.334, 0.4981, 0.0151], ["N", 0.5056, 0.8344, 0.0151], ["N", 0.496, 0.3286, 0.0126], ["N", 0.6644, 0.665, 0.012], ["N", 0.8335, 0.0081, 0.0106], ["N", 0.665, 0.172, 0.0124], ["N", 0.8401, 0.5091, 0.0119], ["N", 0.0032, 0.8399, 0.0125], ["N", 0.9984, 0.3446, 0.0131], ["Ga", 0.1647, 0.6668, 0.0575], ["Ga", 0.3313, 0.9993, 0.054], ["Ga", 0.1673, 0.1663, 0.0526], ["Ga", 0.3335, 0.4963, 0.0555], ["Ga", 0.5041, 0.8364, 0.0557], ["Ga", 0.499, 0.3315, 0.053], ["Ga", 0.6667, 0.6664, 0.0529], ["Ga", 0.8344, 0.0023, 0.052], ["Ga", 0.6684, 0.169, 0.0531], ["Ga", 0.8342, 0.5014, 0.053], ["Ga", 0.0001, 0.8348, 0.0531], ["Ga", 0.9987, 0.3345, 0.0533], ["N", 0.0, 0.5, 0.0672], ["N", 0.1667, 0.8333, 0.0672], ["N", 0.0, 0.0, 0.0672], ["N", 0.1667, 0.3333, 0.0672], ["N", 0.3333, 0.6667, 0.0672], ["N", 0.3333, 0.1667, 0.0672], ["N", 0.5, 0.5, 0.0672], ["N", 0.6667, 0.8333, 0.0672], ["N", 0.5, 0.0, 0.0672], ["N", 0.6667, 0.3333, 0.0672], ["N", 0.8333, 0.6667, 0.0672], ["N", 0.8333, 0.1667, 0.0672], ["Ga", 0.0, 0.5, 0.1079], ["Ga", 0.1667, 0.8333, 0.1079], ["Ga", 0.0, 0.0, 0.1079], ["Ga", 0.1667, 0.3333, 0.1079], ["Ga", 0.3333, 0.6667, 0.1079], ["Ga", 0.3333, 0.1667, 0.1079], ["Ga", 0.5, 0.5, 0.1079], ["Ga", 0.6667, 0.8333, 0.1079], ["Ga", 0.5, 0.0, 0.1079], ["Ga", 0.6667, 0.3333, 0.1079], ["Ga", 0.8333, 0.6667, 0.1079], ["Ga", 0.8333, 0.1667, 0.1079], ["N", 0.1667, 0.6667, 0.1212], ["N", 0.3333, 1.0, 0.1212], ["N", 0.1667, 0.1667, 0.1212], ["N", 0.3333, 0.5, 0.1212], ["N", 0.5, 0.8333, 0.1212], ["N", 0.5, 0.3333, 0.1212], ["N", 0.6667, 0.6667, 0.1212], ["N", 0.8333, 1.0, 0.1212], ["N", 0.6667, 0.1667, 0.1212], ["N", 0.8333, 0.5, 0.1212], ["N", 0.0, 0.8333, 0.1212], ["N", 1.0, 0.3333, 0.1212], ["Ga", 0.1667, 0.6667, 0.1618], ["Ga", 0.3333, 1.0, 0.1618], ["Ga", 0.1667, 0.1667, 0.1618], ["Ga", 0.3333, 0.5, 0.1618], ["Ga", 0.5, 0.8333, 0.1618], ["Ga", 0.5, 0.3333, 0.1618], ["Ga", 0.6667, 0.6667, 0.1618], ["Ga", 0.8333, 1.0, 0.1618], ["Ga", 0.6667, 0.1667, 0.1618], ["Ga", 0.8333, 0.5, 0.1618], ["Ga", 0.0, 0.8333, 0.1618], ["Ga", 1.0, 0.3333, 0.1618], ["N", 0.0, 0.5, 0.1751], ["N", 0.1667, 0.8333, 0.1751], ["N", 0.0, 0.0, 0.1751], ["N", 0.1667, 0.3333, 0.1751], ["N", 0.3333, 0.6667, 0.1751], ["N", 0.3333, 0.1667, 0.1751], ["N", 0.5, 0.5, 0.1751], ["N", 0.6667, 0.8333, 0.1751], ["N", 0.5, 0.0, 0.1751], ["N", 0.6667, 0.3333, 0.1751], ["N", 0.8333, 0.6667, 0.1751], ["N", 0.8333, 0.1667, 0.1751], ["Ga", 0.0, 0.5, 0.2158], ["Ga", 0.1667, 0.8333, 0.2158], ["Ga", 0.0, 0.0, 0.2158], ["Ga", 0.1667, 0.3333, 0.2158], ["Ga", 0.3333, 0.6667, 0.2158], ["Ga", 0.3333, 0.1667, 0.2158], ["Ga", 0.5, 0.5, 0.2158], ["Ga", 0.6667, 0.8333, 0.2158], ["Ga", 0.5, 0.0, 0.2158], ["Ga", 0.6667, 0.3333, 0.2158], ["Ga", 0.8333, 0.6667, 0.2158], ["Ga", 0.8333, 0.1667, 0.2158], ["N", 0.1667, 0.6667, 0.2291], ["N", 0.3333, 1.0, 0.2291], ["N", 0.1667, 0.1667, 0.2291], ["N", 0.3333, 0.5, 0.2291], ["N", 0.5, 0.8333, 0.2291], ["N", 0.5, 0.3333, 0.2291], ["N", 0.6667, 0.6667, 0.2291], ["N", 0.8333, 1.0, 0.2291], ["N", 0.6667, 0.1667, 0.2291], ["N", 0.8333, 0.5, 0.2291], ["N", 0.0, 0.8333, 0.2291], ["N", 1.0, 0.3333, 0.2291], ["H", 0.3333, 1.0, 0.2503], ["H", 0.1667, 0.1667, 0.2503], ["H", 0.3333, 0.5, 0.2503], ["H", 0.5, 0.8333, 0.2503], ["H", 0.6667, 0.6667, 0.2503], ["H", 0.6667, 0.1667, 0.2503], ["H", 0.8333, 0.5, 0.2503], ["H", 0.0, 0.8333, 0.2503], ["H", 1.0, 0.3333, 0.2503], ["O", 0.7236, 0.8196, 0.8982], ["O", 0.7216, 0.3826, 0.8368], ["O", 0.9491, 0.0447, 0.7217], ["La", 0.1097, 0.224, 0.7584], ["Al", 0.5601, 0.743, 0.8793], ["La", 0.1234, 0.8953, 0.9386], ["N", 0.7703, 0.3994, 0.698], ["O", 0.3478, 0.498, 0.6707], ["La", 0.9614, 0.4736, 0.8234], ["O", 0.1913, 0.342, 0.6216], ["O", 0.8796, 0.773, 0.7422], ["N", 0.8393, 0.2245, 0.9567], ["Al", 0.4144, 0.4318, 0.6969], ["Al", 0.9163, 0.0474, 0.8192], ["N", 0.3291, 0.3087, 0.8905], ["O", 0.5194, 0.9766, 0.7961], ["O", 0.6368, 0.3233, 0.6222], ["La", 0.2712, 0.3778, 0.8225], ["La", 0.2344, 0.0812, 0.8622], ["N", 0.6688, 0.575, 0.7955], ["O", 0.4508, 0.3091, 0.8304], ["La", 0.8206, 0.014, 0.9297], ["O", 0.4202, 0.0556, 0.7383], ["N", 0.7391, 0.6478, 0.6707], ["Al", 0.1499, 0.632, 0.6313], ["O", 0.0821, 0.9131, 0.6979], ["O", 0.6003, 0.9865, 0.9154], ["Al", 0.0143, 0.3262, 0.9418], ["Al", 0.6826, 0.664, 0.6355], ["Al", 0.1643, 0.1763, 0.6358], ["O", 0.3102, 0.631, 0.622], ["O", 0.8153, 0.1381, 0.6217], ["O", 0.472, 0.6654, 0.8063], ["La", 0.2624, 0.2664, 0.9386], ["N", 0.5869, 0.6202, 0.8574], ["O", 0.0604, 0.4784, 0.9214], ["La", 0.3576, 0.0932, 0.7823], ["La", 0.3188, 0.0915, 0.7], ["Al", 0.4886, 0.3315, 0.6361], ["N", 0.6757, 0.8249, 0.6238], ["O", 0.6692, 0.3705, 0.9606], ["O", 0.0098, 0.014, 0.9587], ["La", 0.4764, 0.5554, 0.7618], ["La", 0.7384, 0.4199, 0.7485], ["Al", 0.4716, 0.9546, 0.8904], ["N", 0.574, 0.5113, 0.7198], ["O", 0.3322, 0.99, 0.8295], ["O", 0.3191, 0.875, 0.9116], ["O", 0.4535, 0.4764, 0.9618], ["La", 0.1456, 0.4658, 0.6947], ["N", 0.3248, 0.1792, 0.6252], ["O", 0.169, 0.513, 0.8465], ["O", 0.8353, 0.9774, 0.6696], ["La", 0.8245, 0.3366, 0.6483], ["La", 0.3842, 0.8314, 0.7294], ["O", 0.1578, 0.0344, 0.7517], ["O", 0.8422, 0.6912, 0.9598], ["La", 0.6045, 0.1258, 0.8343], ["O", 0.0396, 0.2273, 0.9159], ["O", 0.2708, 0.3619, 0.7201], ["O", 0.5989, 0.2778, 0.7861], ["O", 0.6532, 0.125, 0.6767], ["La", 0.5518, 0.1488, 0.9391], ["La", 0.7091, 0.0202, 0.7704], ["O", 0.0033, 0.033, 0.6209], ["Al", 0.969, 0.1138, 0.688], ["La", 0.3398, 0.7765, 0.82], ["La", 0.2066, 0.446, 0.8893], ["Al", 0.8291, 0.9903, 0.6337], ["O", 0.1866, 0.5915, 0.7334], ["O", 0.4777, 0.9603, 0.9664], ["O", 0.4317, 0.6484, 0.9063], ["O", 0.4891, 0.3466, 0.674], ["La", 0.7058, 0.785, 0.706], ["La", 0.0017, 0.7639, 0.6598], ["La", 0.5575, 0.3988, 0.8744], ["O", 0.1302, 0.1782, 0.6712], ["O", 0.5756, 0.8013, 0.7473], ["O", 0.6404, 0.8163, 0.9603], ["Al", 0.6108, 0.4014, 0.811], ["O", 0.9293, 0.2531, 0.6905], ["N", 0.1734, 0.8027, 0.6241], ["O", 0.5063, 0.1256, 0.8813], ["O", 0.23, 0.7547, 0.7782], ["O", 0.7692, 0.561, 0.9028], ["O", 0.3391, 0.9127, 0.6865], ["O", 0.9473, 0.5429, 0.775], ["O", 0.8019, 0.8487, 0.8249], ["Al", 0.7616, 0.2291, 0.7041], ["O", 0.3243, 0.3171, 0.7791], ["O", 0.8078, 0.1268, 0.8212], ["N", 0.5094, 0.5043, 0.6228], ["O", 0.1342, 0.4474, 0.7861], ["O", 0.8327, 0.673, 0.6192], ["Al", 0.6676, 0.4828, 0.6896], ["O", 0.7627, 0.2088, 0.74], ["La", 0.918, 0.7638, 0.7897], ["Al", 0.0162, 0.9297, 0.7297], ["Al", 0.3464, 0.4978, 0.6345], ["La", 0.8649, 0.7512, 0.8687], ["O", 0.9773, 0.6844, 0.8315], ["Al", 0.6266, 0.6812, 0.8214], ["La", 0.5004, 0.9123, 0.6569], ["O", 0.0036, 0.4832, 0.6168], ["O", 0.0821, 0.5883, 0.6653], ["O", 0.507, 0.7924, 0.6916], ["O", 0.1581, 0.3781, 0.9642], ["O", 0.92, 0.029, 0.7823], ["O", 0.0584, 0.915, 0.8938], ["Al", 0.1222, 0.5804, 0.7671], ["La", 0.8875, 0.5204, 0.9394], ["N", 0.3227, 0.1116, 0.9578], ["La", 0.3767, 0.7559, 0.9429], ["La", 0.6364, 0.6314, 0.9353], ["N", 0.109, 0.6915, 0.9675], ["O", 0.5012, 0.8587, 0.864], ["N", 0.0989, 0.1418, 0.8321]]}, "definitions": "The barrier for holes is the channel's valence edge less the insulator's, and that for electrons is the insulator's conduction edge less the channel's. By our own rule, the glass's valence edge passes over one filled level for every 20 anions, which in oxides usually puts it 0.2 to 0.7 eV under the highest, and with nitrogen can put it further. Its conduction edge passes over up to as many empty levels that are spread over fewer than ten atoms.", "run_times": ["r²SCAN and HSE06 on the channel's crystal (4 atoms): 11 s on 16 vCPUs (Intel Xeon).", "melt, quench and vibrations of the glass with PET-MAD, 6 runs (104 atoms): 927 to 2,038 s each on 4 vCPUs (AMD EPYC, Intel Xeon).", "r²SCAN relaxation of the glass in the DFT code, 6 runs (104 atoms): 175 to 790 s each on 16 vCPUs (AMD EPYC, Intel Xeon).", "levels of the glass in the DFT code, once with HSE06 and twice with dielectric-dependent PBE0, 6 runs (104 atoms): 253 to 510 s each on 16 vCPUs (AMD EPYC, Intel Xeon).", "melt and quench of the insulator on the channel with PET-MAD, 10 runs (285 atoms): 691 to 1,553 s each on 16 vCPUs (AMD EPYC, Intel Xeon).", "r²SCAN relaxation of the stack in the DFT code, 10 runs (375 atoms): 500 to 1,918 s each on 16 vCPUs (AMD EPYC, Intel Xeon)."]}